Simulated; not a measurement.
{"formula": "Cu2MoBr6", "space_group": "C2/m", "property": "electric field gradients and quadrupole couplings", "method": {"name": "r²SCAN+U+rVV10 (U = 2.7 eV on Mo)", "program": "dft", "known_error": "In our tests on 74 crystals, none a known magnet or with a U, 83 quadrupole couplings lay typically 10% from the measured ones, but small ones can be far off, and in four salts with nearly degenerate d orbitals Fe's Mössbauer splittings were mostly 1.6 to 3 times too large."}, "notes": ["The gradients are for atoms at rest. Vzz is the tensor's principal value of largest size. A coupling is the size of eQVzz/h, for the isotope's tabulated quadrupole moment Q (Stone, IAEA, INDC(NDS)-0833, 2021). A site's number counts its element's sites in the structure's order.", "The remaining notes are on the crystal's structure and ground state.", "r²SCAN binds monovalent Cu in halides too weakly against divalent Cu and the metal, by 0.3 to 0.5 eV for each Cu atom in our tests against measurement. So it makes the real CuCl, CuBr and CuI unstable, and halides with less Cu too stable.", "r²SCAN+U+rVV10 can choose the wrong magnetic order, or give one to a crystal that really has none."], "caution": "Some of these results are doubtful; see the notes after them.", "values": {"sites": {"Cu": {"Vzz_1e21_V_per_m2": -3.1, "asymmetry": 0.98, "isotope": "63Cu", "quadrupole_coupling_size_MHz": 16.5, "highest_NQR_line_MHz": 9.46}, "Mo": {"Vzz_1e21_V_per_m2": -0.59, "asymmetry": 0.82, "isotope": "95Mo", "quadrupole_coupling_size_MHz": 0.313, "highest_NQR_line_MHz": 0.085}, "Br1": {"Vzz_1e21_V_per_m2": -10.1, "asymmetry": 0.53, "isotope": "79Br", "quadrupole_coupling_size_MHz": 75.2, "highest_NQR_line_MHz": 39.3}, "Br2": {"Vzz_1e21_V_per_m2": -29.0, "asymmetry": 0.16, "isotope": "79Br", "quadrupole_coupling_size_MHz": 217, "highest_NQR_line_MHz": 109}}}, "structure": {"cell": {"a": 6.501, "b": 11.625, "c": 6.454, "beta": 105.29}, "sites": [["Cu", "4g", 0, 0.127, 0], ["Mo", "2c", 0, 0, 0.5], ["Br", "4i", 0.2718, 0, 0.2651], ["Br", "8j", 0.2109, 0.1613, 0.7562]], "relaxed_in": "r²SCAN+U+rVV10 (U = 2.7 eV on Mo)", "starting_structure": "a calculated one from the Alexandria database"}, "ground_state": {"method": "r²SCAN+U+rVV10", "program": "dft", "energy_above_hull_meV_per_atom": 56, "magnetic_order": "ferrimagnetic", "kind_of_order_is_decided_in_this_method": false}, "notes_on_the_results": {"notes": ["By Löwdin's projections, Cu's d orbitals hold 9.67 electrons, and dxy + dx²−y² − (dxz + dyz)/2 − dz² is −0.21, with z along the axis of Vzz. These counts move charge from anions to cations, so they compare only between sites with like neighbours, and to about 0.03 electron. A positive imbalance makes Vzz more positive, but uneven p orbitals, which aren't counted, often outweigh it.", "At Mo, Br1 and Br2, a coarser mesh of k-points may change the gradient by up to a quarter, or by 0.04 × 10²¹ V/m² where it is small.", "The gradients are those of the magnetic state, whose order, uneven filling of the orbitals or slight distortion can give a site a gradient or an asymmetry that the structure's symmetry forbids. Where it makes a site's atoms differ, the largest is given. Vzz runs from −0.59 to +0.49 at Mo. An NQR line leaves out the hyperfine field of that order, which would split it.", "Where the asymmetry is near 1, Vzz's sign and axis say little.", "The remaining notes are on the crystal's structure and ground state.", "The crystal's relaxation moved far from the starting structure.", "The crystal's relaxation began in space group C2/c with 18 atoms in the primitive cell, and ended within 0.03 Å of the higher symmetry of space group C2/m.", "The magnetic order is undecided, since the lowest states are too close to rank with confidence.", "The electrons with a U may settle in several states, and this is the lowest that a search found in this cell.", "The crystal comes out as a metal with its U, which suits insulators: a U favours moments, and an order of charges or orbitals that would open a gap can be missed."]}, "run_times": {"this_property": ["r²SCAN+U+rVV10 single point with electric field gradients, 2 runs (18 atoms, spin-polarised): 2.5 min (196 k-points) and 4.1 min (384 k-points) on 16 vCPUs (Intel Xeon).", "r²SCAN+U+rVV10 single point (18 atoms, 224 k-points, spin-polarised): 4.2 min on 16 vCPUs (Intel Xeon).", "Together these used 2.9 vCPU-hours."]}}